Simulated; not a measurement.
{"formula": "Mn(C3H6O)2(SCN)2", "space_group": "P-1", "property": "Bader charges", "method": {"name": "r²SCAN+rVV10, with Bader's analysis of the density", "program": "our DFT code", "known_error": "In our tests on over 100 crystals, our DFT code's and VASP's mean charges of an element differed by 0.01 e in the median, and by about 0.3 e at most, in perchlorates, where our DFT code's match a calculation with all the electrons."}, "notes": ["Sites are numbered by element in the order of the structure's list, and are given only where an element's atoms differ by 0.05 e or more.", "A Bader charge is not an oxidation state: in a salt it's usually smaller, and in an alloy it also counts how the atoms share the space.", "Our own script averages the atoms' charges, and gives any maximum of the density on a bond between two like atoms of a non-metal or metalloid to those atoms.", "The remaining notes are on the crystal's structure and ground state.", "Without a U, the gap in r²SCAN+rVV10 of a compound with moments on an open d shell can be several times too narrow.", "r²SCAN+rVV10 can choose the wrong magnetic order, or give one to a crystal that really has none."], "values": {"mean_charges_e": {"N": -1.46, "H": 0.07, "Mn": 1.53, "C": 0.34, "O": -1.25, "S": 0.16}, "charges_of_unlike_sites_e": {"C1": -0.07, "C2": 0.98, "C3": -0.07, "C4": 0.54}, "mean_basin_volumes_Å3": {"N": 18.3, "H": 6.4, "Mn": 10.6, "C": 9.6, "O": 16.3, "S": 30.5}}, "structure": {"cell": {"a": 5.701, "b": 7.503, "c": 7.723, "alpha": 107.84, "beta": 99.12, "gamma": 97.59}, "sites": [["N", "2i", 0.2403, 0.9005, 0.8344], ["H", "2i", 0.0312, 0.5597, 0.7482], ["H", "2i", 0.1521, 0.6224, 0.4452], ["H", "2i", 0.1506, 0.3553, 0.6426], ["H", "2i", 0.3997, 0.5383, 0.1669], ["H", "2i", 0.4045, 0.7196, 0.0586], ["H", "2i", 0.4777, 0.7798, 0.3048], ["Mn", "1a", 0, 0, 0], ["C", "2i", -0.012, 0.4047, 0.6787], ["C", "2i", 0.1051, 0.6831, 0.1906], ["C", "2i", 0.3616, 0.6794, 0.1754], ["C", "2i", 0.4131, 0.8619, 0.778], ["O", "2i", 0.0291, 0.2474, 0.901], ["S", "2i", 0.3487, 0.1939, 0.3001]], "relaxed_in": "r²SCAN+rVV10", "starting_structure": "a measured one from the Crystallography Open Database"}, "ground_state": {"method": "r²SCAN+rVV10", "program": "our DFT code", "energy_above_hull_meV_per_atom": 195, "magnetic_order": "antiferromagnetic"}, "notes_on_the_results": {"notes": ["The basins leave out 4% of the cell, where the density is under 0.001 electrons per bohr³.", "The remaining notes are on the crystal's structure and ground state.", "Its volume ends 8% smaller than in the measured structure from which it began. The calculation leaves out thermal and zero-point expansion."]}, "run_times": {"this_property": ["Our DFT code, r²SCAN+rVV10 single point with Bader charges (54 atoms, 75 k-points, spin-polarised): 85 s on 16 vCPUs (AMD EPYC)."]}}